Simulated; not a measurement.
{"formula": "Mn5GaSe8", "space_group": "F-43m", "property": "surface energy and work function", "of": {"face": "(1 1 0)", "terminations": ["MnSe2, with MnSe2 at 0.19 Å beneath it as cut", "Mn3GaSe4, with MnSe2 at 1.81 Å beneath it as cut"]}, "method": {"name": "r²SCAN on a slab", "program": "dft", "known_error": "In our r²SCAN tests on four faces of Fe and Ni, work functions were 0.25 to 1.0 eV too low, and Fe's mean surface energy matched measurement; other magnets' are untested."}, "notes": ["The slab was started in the crystal's magnetic order, and no other was tried at the face.", "The surface stress is rough: in our test on one face of a metal, it went from 0.8 to 1.9 N/m with the mesh and the thickness.", "The moments are sizes, for each element's outermost atoms, however deep those lie. Each is within a sphere whose radius is about 0.4 of its atom's shortest bond, so a change in that bond at the face changes the value by that alone.", "The cut breaks 11.0 Mn–Se (2.48 to 2.64 Å) and 1.2 Ga–Se (2.46 Å) bonds per nm², for the two new faces together.", "The slab's two sides differ, so its energy and stress are their means, and any pair of numbers is in the order of the terminations.", "The slab is bare and stoichiometric. A learned potential (PET-OMat) chose its cut and starting positions, from which r²SCAN relaxed it, with its middle held. A reconstruction may have been missed, and no other thickness was tried.", "The remaining notes are on the crystal's structure and ground state.", "Without a U, r²SCAN can turn an insulating sulfide or selenide with moments into a metal, as r²SCAN did GaV₄S₈ in our tests, though most such metals had no gap in HSE06 either.", "r²SCAN can give a metal moments that are too large, or that the real one lacks, and can choose the wrong order.", "r²SCAN's large moments on Mn made several metals' volumes over 5% too large in our tests."], "caution": "Some of these results are doubtful; see the notes after them.", "structure": {"cell": {"a": 10.745}, "sites": [["Mn", "4a", 0, 0, 0], ["Mn", "16e", 0.6279, 0.6279, 0.6279], ["Ga", "4c", 0.25, 0.25, 0.25], ["Se", "16e", 0.3824, 0.3824, 0.3824], ["Se", "16e", 0.8667, 0.8667, 0.8667]], "relaxed_in": "r²SCAN", "starting_structure": "a calculated one from the Alexandria database", "slab": {"atoms": 42, "thickness_A": 11.4, "surface_cell": {"a": 7.6, "b": 10.74, "gamma": 90.0}}}, "values": {"mean_surface_energy_J_per_m2": 0.51, "work_function_eV": [5.46, 5.43], "mean_tensile_surface_stress_averaged_over_directions_N_per_m": 0.5, "outer_atoms_move_out_from_slab_middle_A": [{"Se": {"least": 0.04, "greatest": 0.26}, "Mn": -0.5}, {"Se": {"least": 0.13, "greatest": 0.31}, "Mn": {"least": -0.92, "greatest": -0.28}, "Ga": -0.77}], "moment_within_spheres_of_topmost_atoms_μB": [{"Mn": 3.64}, {"Mn": 4.17}], "their_moment_within_spheres_in_the_crystal_μB": [{"Mn": 4.02}, {"Mn": 4.05}]}, "ground_state": {"method": "r²SCAN", "program": "dft", "energy_above_hull_meV_per_atom": 32, "magnetic_order": "ferrimagnetic"}, "notes_on_the_results": {"notes": ["Relaxing moves Mn atoms by up to 1.4 Å, so the values are of a face that has rearranged, and may no longer end as it was cut.", "Another cut of this face gives 0.72 J/m².", "The remaining notes are on the crystal's structure and ground state.", "The Mn ions lie on a symmetry axis and, by a rough count from the net moment, may have their d level partly filled, and no run started from a Jahn–Teller distortion that alternates from ion to ion. So r²SCAN could have missed a gap that needs such a distortion, or an order of the orbitals or charges."]}, "run_times": {"this_property": ["The learned potential PET-OMat, first guess at the structure, which DFT may not use (14 atoms): 11 s on 4 vCPUs (AMD EPYC).", "The learned potential PET-OMat, screening and relaxations of candidate slabs, 3 runs (at most 96 atoms): from 98 s (1 face) to 5.7 min (7 faces) on 16 vCPUs, summing to 9.8 min.", "r²SCAN relaxation in a fixed cell, 6 runs (spin-polarised, cell with vacuum): from 70 s (28 atoms, 25 k-points, 7 steps) to 20 min (56 atoms, 15 k-points, 20 steps) on 16 vCPUs, summing to 41 min.", "r²SCAN single point, 11 runs (spin-polarised): from 43 s (28 atoms, 64 k-points, cell with vacuum) to 8.5 min (56 atoms, 40 k-points, cell with vacuum) on 16 vCPUs (AMD EPYC), summing to 40 min.", "Together these used 24 vCPU-hours.", "These runs were for 6 cuts of its faces together."]}}